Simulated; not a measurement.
{"formula": "CaMgSnF6", "space_group": "P312", "property": "infrared spectrum", "method": {"name": "r²SCAN, from the harmonic vibrations at Γ and the Born charges", "program": "dft", "known_error": "In our tests of r²SCAN on 200 measured infrared and Raman lines of 41 crystals, half of the frequencies were within 1.6% and nine in ten within 7%, soft ones worst, but no intensity was compared with a measurement."}, "notes": ["By symmetry, the optical modes are 3A1, seen in Raman spectra alone; 5A2, seen in infrared spectra alone; and 8E, seen in both Raman and infrared spectra.", "Only a few kinds of bond are examined in naming a mode's motion, so it may also stretch others.", "The lines are at their harmonic, transverse frequencies, and a negative one is imaginary. Stability away from Γ wasn't calculated. Intensities are areas, averaged over directions and for a mole of the formula as it's written. A relative one has the largest as 100, and is null where symmetry forbids the line. Brackets give the direction of the field that is absorbed. Only the main shares of the kinetic energy are given.", "The values leave out spin–orbit coupling.", "The remaining notes are on the crystal's structure and ground state.", "The gap of a halide in r²SCAN is typically 25 to 35% too narrow, by our tests."], "caution": "Some of these results are doubtful; see the notes after them.", "structure": {"cell": {"a": 5.619, "c": 4.94}, "sites": [["Ca", "1a", 0, 0, 0], ["Mg", "1c", "1/3", "2/3", 0], ["Sn", "1f", "2/3", "1/3", 0.5], ["F", "6l", 0.0376, 0.3654, 0.2215]], "relaxed_in": "r²SCAN", "starting_structure": "a calculated one from the Alexandria database"}, "values": {"infrared_active_lines": 13, "strongest_line_cm-1": null, "as_calculated_for_the_unstable_structure": {"strongest_line_cm-1": 358, "its_intensity_km_per_mol": 703, "total_intensity_km_per_mol": 3147, "highest_polar_longitudinal_frequency_cm-1": 515, "lines": [{"frequency_cm-1": -46, "symmetry": "A2 (∥ c)", "relative_intensity": 0, "raman_active": false, "kinetic_energy": "F 83%", "motion": "turns MgF₆ groups"}, {"frequency_cm-1": 91, "symmetry": "E (⊥ c)", "relative_intensity": 99, "raman_active": true, "kinetic_energy": "Sn 50%, F 46%"}, {"frequency_cm-1": 111, "symmetry": "A2 (∥ c)", "relative_intensity": 37, "raman_active": false, "kinetic_energy": "Sn 54%, F 34%"}, {"frequency_cm-1": 128, "symmetry": "E (⊥ c)", "relative_intensity": 0, "raman_active": true, "kinetic_energy": "F 97%", "motion": "turns MgF₆ groups"}, {"frequency_cm-1": 148, "symmetry": "A2 (∥ c)", "relative_intensity": 24, "raman_active": false, "kinetic_energy": "F 51%, Ca 31%, Mg 17%"}, {"frequency_cm-1": 191, "symmetry": "E (⊥ c)", "relative_intensity": 18, "raman_active": true, "kinetic_energy": "F 88%"}, {"frequency_cm-1": 204, "symmetry": "E (⊥ c)", "relative_intensity": 18, "raman_active": true, "kinetic_energy": "F 76%, Ca 18%", "motion": "bends MgF₆ groups"}, {"frequency_cm-1": 221, "symmetry": "A1", "relative_intensity": null, "raman_active": true, "kinetic_energy": "F 100%", "motion": "bends MgF₆ groups"}, {"frequency_cm-1": 286, "symmetry": "E (⊥ c)", "relative_intensity": 6, "raman_active": true, "kinetic_energy": "F 98%"}, {"frequency_cm-1": 306, "symmetry": "E (⊥ c)", "relative_intensity": 4, "raman_active": true, "kinetic_energy": "F 64%, Ca 22%", "motion": "bends MgF₆ groups"}, {"frequency_cm-1": 332, "symmetry": "A2 (∥ c)", "relative_intensity": 39, "raman_active": false, "kinetic_energy": "F 58%, Ca 33%"}, {"frequency_cm-1": 358, "symmetry": "E (⊥ c)", "relative_intensity": 100, "raman_active": true, "kinetic_energy": "F 63%, Ca 32%", "motion": "bends MgF₆ groups"}, {"frequency_cm-1": 359, "symmetry": "A2 (∥ c)", "relative_intensity": 46, "raman_active": false, "kinetic_energy": "Mg 63%, F 36%", "motion": "stretches Mg–F antisymmetrically"}, {"frequency_cm-1": 366, "symmetry": "A1", "relative_intensity": null, "raman_active": true, "kinetic_energy": "F 100%", "motion": "bends MgF₆ groups"}, {"frequency_cm-1": 410, "symmetry": "E (⊥ c)", "relative_intensity": 57, "raman_active": true, "kinetic_energy": "Mg 68%, F 29%", "motion": "stretches Mg–F antisymmetrically"}, {"frequency_cm-1": 414, "symmetry": "A1", "relative_intensity": null, "raman_active": true, "kinetic_energy": "F 100%", "motion": "stretches Mg–F symmetrically"}]}}, "ground_state": {"method": "r²SCAN", "program": "dft", "energy_above_hull_meV_per_atom": 123, "magnetic_order": "none"}, "notes_on_the_results": {"notes": ["The second strongest line, at 91 cm⁻¹, is 99% as strong as the strongest, so a small error could make them change places. No line or strength counts as a value, since the structure is unstable.", "The Born charges, as means over directions and each element's atoms, are 2.44 for Ca, 2.19 for Mg, 3.08 for Sn and −1.28 for F. A line's dipole needn't follow from the mean Born charges, since their principal values run from −2.17 to −0.69 for F.", "An imaginary frequency means that in r²SCAN the crystal would distort along that vibration. Moving the atoms along the vibration at 46i cm⁻¹ would lower the space group to P3."]}, "run_times": {"this_property": ["r²SCAN DFPT Γ-point phonons, permittivity and Born charges with their ground state (9 atoms, 80 k-points, further k-points of its own for the field's response): 20 s on 16 vCPUs (Intel Xeon)."]}}